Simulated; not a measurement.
{"formula": "La3Al2MoO9", "space_group": "P-3m1", "property": "band gap", "method": {"name": "HSE06, without phonons or spin–orbit coupling", "program": "dft", "known_error": "In our one test on a magnet of a 4d or 5d metal HSE06's gap was about 2 eV wider than the measured one, and in 44 magnetic insulators of 3d metals it missed by 0.7 eV on average."}, "notes": ["Whether the gap is direct is judged in the zone of the magnetic cell, which is twice as large as the crystal's primitive cell and folds its bands.", "An atomic sphere holds only a third to three quarters of a 4d or 5d ion's spin.", "The remaining notes are on the crystal's structure and ground state.", "The gap in r²SCAN+U may be too narrow, but a U on Mo or W can also open a gap in a crystal that is really a metal.", "r²SCAN+U can choose the wrong magnetic order, or give one to a crystal that really has none."], "caution": "Some of these results are doubtful; see the notes after them.", "values": {"band_gap_eV": 1.7, "gap_type": "indirect", "least_direct_gap_eV": 2.08, "sizes_of_the_largest_moments_within_atomic_spheres_μB": {"Mo": 1.51}}, "structure": {"cell": {"a": 5.455, "c": 6.795}, "sites": [["La", "1a", 0, 0, 0], ["La", "2d", "1/3", "2/3", 0.3219], ["Al", "2d", "1/3", "2/3", 0.8408], ["Mo", "1b", 0, 0, 0.5], ["O", "3e", 0.5, 0, 0], ["O", "6i", 0.1729, 0.8271, 0.683]], "relaxed_in": "r²SCAN+U (U = 2.7 eV on Mo)", "starting_structure": "a calculated one from the Alexandria database"}, "ground_state": {"method": "r²SCAN+U", "program": "dft", "energy_above_hull_meV_per_atom": 73, "band_gap_eV": 1.73, "magnetic_order": "antiferromagnetic"}, "notes_on_the_results": {"notes": ["HSE06 can hold up moments and open a false gap in a compound of a 4d or 5d metal that is really a metal, as many ruthenates and molybdates are.", "The remaining notes are on the crystal's structure and ground state.", "A non-collinear magnetic order, of which none was calculated, is likely to be lower."]}, "run_times": {"this_property": ["HSE06 single point with band energies (30 atoms, 30 k-points, bands at 4 k-points, spin-polarised): 74 s on 16 vCPUs (AMD EPYC).", "PBEsol+U single point (30 atoms, 12 k-points, spin-polarised): 13 s on 4 vCPUs (AMD EPYC).", "HSE06 single point (30 atoms, 30 k-points, spin-polarised): 50 s on 16 vCPUs (AMD EPYC).", "Together these used 34 vCPU-minutes."]}}